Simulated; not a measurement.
{"formula": "Na2PdS2", "space_group": "Cmc2_1", "property": "band gap under pressure", "method": {"name": "r²SCAN, from cells of slightly less and more volume with the shape and atoms relaxed, at 0 K", "program": "dft", "known_error": "In our tests of r²SCAN on nine mostly stiff crystals without moments, the gap's dE/d ln V was on average 1.0 eV from the measured one and its dE/dP 7 meV per GPa, though a soft crystal's error per GPa can be many times that."}, "notes": ["The remaining notes are on the crystal's structure and ground state.", "The gap in r²SCAN is typically 20 to 30% too narrow, by our tests."], "caution": "Some of these results are doubtful; see the notes after them.", "values": {"gap_slope_with_pressure_meV_per_GPa": 10.9, "gap_slope_with_log_volume_eV": -0.45, "least_direct_gap_slope_with_log_volume_eV": -0.7, "hydrostatic_bulk_modulus_GPa": 41.5}, "structure": {"cell": {"a": 3.552, "b": 10.323, "c": 10.87}, "sites": [["Na", "4a", 0, 0.068, 0], ["Na", "4a", 0, 0.3268, 0.2103], ["Pd", "4a", 0, 0.366, 0.8742], ["S", "4a", 0, 0.046, 0.2574], ["S", "4a", 0, 0.2202, 0.4932]], "relaxed_in": "r²SCAN", "starting_structure": "a calculated one from the Materials Project"}, "ground_state": {"method": "r²SCAN", "program": "dft", "energy_above_hull_meV_per_atom": 0, "band_gap_eV": 1.19, "magnetic_order": "none"}, "notes_on_the_results": {"notes": ["With 2% less and more volume (steps of 0.02 in ln V), and the shape and atoms relaxed, the pressure changes by +0.87 and −0.79 GPa, which is a bulk modulus of 41.5 GPa. Each 1% of volume changes a by 0.15%, b by 0.39% and c by 0.45%.", "The r²SCAN gap changes by +9 meV when squeezed and by −9 meV when stretched, so dE/d ln V is −0.45 eV and dE/dP is 10.9 meV per GPa.", "The least direct gap changes by +15 meV when squeezed and by −14 meV when stretched, so its dE/d ln V is −0.70 eV and its dE/dP is 17.0 meV per GPa.", "A slope of under 1 eV in the volume is within the method's error, so even its sign is unsure.", "The remaining notes are on the crystal's structure and ground state.", "An estimate puts this formula's other structure higher. It rests on a stored DFT result in the DFT code's r²SCAN+rVV10, shifted by a fit to the scale of the DFT code's r²SCAN. Only the shift depends on a structure that a learned potential relaxed."]}, "run_times": {"this_property": ["r²SCAN relaxation in a fixed cell, 6 runs (10 atoms, 192 k-points): from 8 s (1 step) to 15 s (4 steps) on 16 vCPUs (AMD EPYC), summing to 67 s.", "r²SCAN single point with band energies, 3 runs (10 atoms, 81 k-points, bands at 31 k-points): 12 to 15 s each on 4 vCPUs (AMD EPYC), summing to 41 s.", "Together these used 21 vCPU-minutes."]}}